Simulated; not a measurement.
{"formula": "Nb12AuSn3", "space_group": "Pmmm", "property": "relaxed structure and formation energy", "method": {"name": "r²SCAN", "program": "dft", "known_error": "On alloys and other crystals with few anions or none in our tests, it missed measured formation enthalpies by 0.05 eV per atom and volumes by 1.5% on average. Its competing phases and elements may have used any of our builds. Put on one zero, their energies agreed within 0.13 meV per atom in nine of ten, but about one magnetic run in fifty ended in another state."}, "notes": ["A learned potential took the relaxation's first steps, and DFT finished it. No distortion of lower symmetry was looked for, except any that an order of spins or orbitals brings, so the crystal may be unstable against one.", "The values with spin–orbit coupling rest on a further run, with no atom moved and the spins started along c. All the others leave it out.", "The hull is built from a list of measured and predicted phases of these elements, in the same method. Most of those were relaxed by a learned potential and then loosely by DFT, which in a few left the potential's cell as it was.", "In our tests the cohesive energies of 22 transition metals missed by 0.4 eV per atom on average, and a compound carries its elements' errors in proportion.", "The states at the Fermi level are averaged over about 0.1 eV.", "A label such as Nb1 counts that element's sites, in the structure's order.", "The formation energy is relative to bcc Nb, fcc Au and grey Sn.", "Our list of phases has no other structure of this formula, so none was compared.", "r²SCAN puts grey tin, the reference for Sn, about 0.1 eV per atom too far below white tin, the metal (against the real difference in Mehl et al., arXiv:2010.07168). So a metal's formation energy can be about 0.1 eV too high for each Sn atom, as our fit to measured intermetallics also finds, with a wide scatter. That changes its energy above the hull only where elemental Sn is a competing phase."], "caution": "Some of these results are doubtful; see the notes after them.", "structure": {"cell": {"a": 5.264, "b": 5.293, "c": 10.573}, "sites": [["Nb", "2m", 0, 0.2554, 0], ["Nb", "2n", 0, 0.2445, 0.5], ["Nb", "2s", 0.5, 0, 0.1186], ["Nb", "2s", 0.5, 0, 0.3708], ["Nb", "4x", 0.2491, 0.5, 0.2469], ["Au", "1f", 0.5, 0.5, 0], ["Sn", "1h", 0.5, 0.5, 0.5], ["Sn", "2q", 0, 0, 0.2503]], "relaxed_in": "r²SCAN", "before_relaxation": {"source": "a calculated one from the Alexandria database", "space_group": "Pmmm", "cell": {"a": 5.306, "b": 5.314, "c": 10.606}, "sites": [["Nb", "2m", 0, 0.255, 0], ["Nb", "2n", 0, 0.2478, 0.5], ["Nb", "2s", 0.5, 0, 0.1204], ["Nb", "2s", 0.5, 0, 0.3711], ["Nb", "4x", 0.2494, 0.5, 0.2471], ["Au", "1f", 0.5, 0.5, 0], ["Sn", "1h", 0.5, 0.5, 0.5], ["Sn", "2q", 0, 0, 0.251]]}}, "values": {"formation_energy_eV_per_atom": -0.191, "energy_above_hull_meV_per_atom": 12, "cohesive_energy_eV_per_atom": 5.84, "band_gap_eV": 0.0, "states_at_fermi_level_per_eV_per_atom": 1.27, "unenhanced_sommerfeld_coefficient_mJ_per_K2_per_mol_of_atoms": 3.0, "density_g_per_cm3": 9.4, "volume_Å3_per_atom": 18.41, "magnetic_order": "ferromagnetic", "kind_of_order_is_decided_in_this_method": false, "net_moment_μB_per_formula_unit": 0.53, "formation_energy_with_spin_orbit_eV_per_atom": -0.2, "band_gap_with_spin_orbit_eV": 0.0, "dimensions_of_bonding": 3, "is_polar": false, "nearest_neighbours_Å": {"Nb–Nb": 2.51, "Nb–Sn": 2.92, "Nb–Au": 2.93}, "neighbours": {"Nb1 and Nb3": "10 Nb (2 at 2.51 to 2.70 and 8 at 3.19 to 3.25 Å), 2 Au at 2.93 Å and 2 Sn at 2.97 to 2.98 Å", "Nb2 and Nb4": "10 Nb (2 at 2.59 to 2.73 and 8 at 3.23 to 3.27 Å) and 4 Sn at 2.92 to 2.98 Å", "Nb5": "10 Nb (2 at 2.62 to 2.64 and 8 at 3.19 to 3.27 Å), 1 Au at 2.93 Å and 3 Sn (2 at 2.95 and 1 at 2.98 Å)", "Au": "12 Nb at 2.93 Å [icosahedron]", "Sn1 and Sn2": "12 Nb at 2.92 to 2.98 Å [icosahedron]"}, "lowest_mixture_of_other_formulas": [{"formula": "Nb3Sn", "space_group": "Pm-3n", "share_of_atoms": 0.75, "formation_energy_eV_per_atom": -0.226, "structure_is_from": "the Materials Project"}, {"formula": "Nb13Au3", "space_group": "Pmmm", "share_of_atoms": 0.176, "formation_energy_eV_per_atom": -0.11, "structure_is_by_analogy": true}, {"formula": "Nb3Au2", "space_group": "I4/mmm", "share_of_atoms": 0.073, "formation_energy_eV_per_atom": -0.193, "structure_is_from": "the Materials Project"}], "energy_above_that_mixture_meV_per_atom": 12}, "notes_on_the_results": {"notes": ["The relaxed crystal is itself among the listed phases, one from Alexandria.", "The magnetic order is undecided, since the lowest states are too close to rank with confidence. DFT often gives a metal weak moments that the real one lacks, so this one's may not be real.", "Its states at the Fermi level have no value with spin–orbit coupling, since the ground state and the further runs with it and without it don't all have the same net moment, which may or may not be the coupling's doing."]}, "run_times": {"relaxation_and_ground_state": ["The learned potential PET-MAD, first guess at the structure, which DFT may not use (16 atoms): 13 s on 4 vCPUs (Intel Xeon).", "r²SCAN single point, 2 runs (16 atoms): 29 s (144 k-points, light settings) and 41 s (36 k-points, spin-polarised) on 4 vCPUs (Intel Xeon).", "r²SCAN single point, 12 runs (16 atoms): from 8 s to 26 s (both of those: 144 k-points, spin-polarised, light settings) on 16 vCPUs, summing to 2.8 min.", "r²SCAN relaxation (16 atoms, 144 k-points, spin-polarised, 7 steps): 2.9 min on 16 vCPUs (Intel Xeon).", "r²SCAN single point with band energies (16 atoms, 294 k-points, bands at 162 k-points, spin-polarised): 32 s on 16 vCPUs (AMD EPYC).", "r²SCAN single point with density of states, 2 runs (16 atoms, 64 k-points, 512-point k-mesh for the density of states, spin-polarised): 33 to 89 s each on 16 vCPUs.", "r²SCAN+SOC single point with density of states (16 atoms, 64 k-points, 512-point k-mesh for the density of states): 3.3 min on 16 vCPUs (Intel Xeon).", "Together these used 3.2 vCPU-hours."]}}